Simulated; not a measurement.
{"formula": "CaZn2F6", "space_group": "C2/m", "property": "Bader charges", "method": {"name": "r²SCAN, with Bader's analysis of the density", "program": "our DFT code", "known_error": "In our tests on over 100 crystals, our DFT code's and VASP's mean charges of an element differed by 0.01 e in the median, and by about 0.3 e at most, in perchlorates, where our DFT code's match a calculation with all the electrons."}, "notes": ["A Bader charge is not an oxidation state: in a salt it's usually smaller, and in an alloy it also counts how the atoms share the space.", "Our own script averages the atoms' charges, and gives any maximum of the density on a bond between two like atoms of a non-metal or metalloid to those atoms.", "The remaining notes are on the crystal's structure and ground state.", "The gap of a halide in r²SCAN is typically 25 to 35% too narrow, by our tests."], "caution": "The crystal's structure or ground state is in some doubt; see the notes after the results.", "values": {"mean_charges_e": {"Ca": 1.72, "Zn": 1.52, "F": -0.79}, "mean_basin_volumes_Å3": {"Ca": 12.2, "Zn": 8.8, "F": 15.3}}, "structure": {"cell": {"a": 10.235, "b": 3.87, "c": 7.086, "beta": 119.73}, "sites": [["Ca", "2a", 0, 0, 0], ["Zn", "4i", 0.1737, 0, 0.6054], ["F", "4i", 0.0161, 0, 0.693], ["F", "4i", 0.2829, 0, 0.4074], ["F", "4i", 0.3526, 0, 0.8966]], "relaxed_in": "r²SCAN", "starting_structure": "a calculated one from the Alexandria database"}, "ground_state": {"method": "r²SCAN", "program": "our DFT code", "energy_above_hull_meV_per_atom": 37, "magnetic_order": "none"}, "notes_on_the_results": {"notes": ["The remaining notes are on the crystal's structure and ground state.", "Another structure of this formula, one from Alexandria in space group P-31m, lies 20 meV per atom below the crystal."]}, "run_times": {"this_property": ["Our DFT code, r²SCAN single point with Bader charges (9 atoms, 300 k-points): 16 s on 4 vCPUs (AMD EPYC)."]}}